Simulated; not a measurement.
{"formula": "Sr3Pd2Sb4", "space_group": "C2/m", "property": "relaxed structure and formation energy", "method": {"name": "r²SCAN+rVV10", "program": "dft"}, "notes": ["A learned potential took the relaxation's first steps, and DFT finished it. No distortion of lower symmetry was looked for, except any that an order of spins or orbitals brings, so the crystal may be unstable against one.", "The values with spin–orbit coupling rest on a further run, with no atom moved. All the others leave it out.", "The hull is built from a list of measured and predicted phases of these elements, in the same method. Most of those were relaxed by a learned potential and then loosely by DFT, which in a few left the potential's cell as it was.", "In our tests the cohesive energies of 22 transition metals missed by 0.4 eV per atom on average, and a compound carries its elements' errors in proportion.", "The states at the Fermi level are averaged over about 0.1 eV.", "A label such as Sr1 counts that element's sites, in the structure's order.", "The formation energy is relative to fcc Sr (ferromagnetic in r²SCAN+rVV10, unlike the real metal; the moments lower that metal by about 8 meV per Sr atom), fcc Pd (ferromagnetic in r²SCAN+rVV10, unlike the real metal; the moments lower that metal by about 10 meV per Pd atom) and rhombohedral Sb.", "Our list of phases has no other structure of this formula, so none was compared."], "values": {"formation_energy_eV_per_atom": -0.941, "energy_above_hull_meV_per_atom": 36, "cohesive_energy_eV_per_atom": 3.82, "band_gap_eV": 0.0, "states_at_fermi_level_per_eV_per_atom": 0.35, "unenhanced_sommerfeld_coefficient_mJ_per_K2_per_mol_of_atoms": 0.83, "density_g_per_cm3": 6.26, "volume_Å3_per_atom": 28.37, "magnetic_order": "none", "formation_energy_with_spin_orbit_eV_per_atom": -0.939, "band_gap_with_spin_orbit_eV": 0.0, "states_at_fermi_level_with_spin_orbit_per_eV_per_atom": 0.34, "dimensions_of_bonding": 3, "is_polar": false, "nearest_neighbours_Å": {"Pd–Sb": 2.57, "Sr–Pd": 3.3, "Sr–Sb": 3.38}, "neighbours": {"Sr1": "8 Sb (2 at 3.38, 4 at 3.52 and 2 at 3.56 Å) and 4 Pd at 3.58 Å", "Sr2": "4 Pd (1 at 3.30, 1 at 3.32 and 2 at 3.67 Å) and 8 Sb at 3.42 to 3.65 Å", "Pd": "3 Sb (1 at 2.57 and 2 at 2.61 Å) and 6 Sr at 3.30 to 3.67 Å", "Sb1": "2 Pd at 2.61 Å (132° apart), 1 Sb at 2.88 Å and 6 Sr at 3.38 to 3.55 Å", "Sb2": "1 Pd at 2.57 Å, 2 Sb at 2.87 Å and 6 Sr at 3.52 to 3.65 Å"}, "lowest_mixture_of_other_formulas": [{"formula": "SrPd2Sb2", "space_group": "P4/nmm", "share_of_atoms": 0.556, "formation_energy_eV_per_atom": -0.828, "structure_is_from": "the Materials Project"}, {"formula": "SrSb", "space_group": "P-62m", "share_of_atoms": 0.444, "formation_energy_eV_per_atom": -1.161, "structure_is_by_analogy": true}], "energy_above_that_mixture_meV_per_atom": 36}, "structure": {"cell": {"a": 12.016, "b": 4.776, "c": 9.052, "beta": 100.66}, "sites": [["Sr", "2a", 0, 0, 0], ["Sr", "4i", 0.3417, 0, 0.3402], ["Pd", "4i", 0.3943, 0, 0.7138], ["Sb", "4i", 0.0641, 0, 0.3801], ["Sb", "4i", 0.2816, 0, 0.9296]], "relaxed_in": "r²SCAN+rVV10", "before_relaxation": {"source": "a calculated one from the Alexandria database", "space_group": "C2/m", "cell": {"a": 12.136, "b": 4.854, "c": 9.12, "beta": 100.3}, "sites": [["Sr", "2a", 0, 0, 0], ["Sr", "4i", 0.3423, 0, 0.3394], ["Pd", "4i", 0.3941, 0, 0.7123], ["Sb", "4i", 0.0644, 0, 0.379], ["Sb", "4i", 0.2802, 0, 0.9298]]}}, "notes_on_the_results": {"notes": ["The relaxed crystal is itself among the listed phases, one from Alexandria.", "No moments survive from a start with parallel spins."], "on_the_method": {"known_error": "On compounds with a large volume per atom in our tests, it missed measured formation enthalpies by 0.06 eV per atom and volumes by 1.7% on average. Its competing phases and elements may have used any of our builds. Put on one zero, their energies agreed within 0.13 meV per atom in nine of ten, but about one magnetic run in fifty ended in another state."}}, "run_times": {"relaxation_and_ground_state": ["The learned potential PET-MAD, first guess at the structure, which DFT may not use (9 atoms): 13 s on 4 vCPUs (AMD EPYC).", "r²SCAN+rVV10 single point, 2 runs (9 atoms): 9 s (162 k-points, light settings) and 20 s (50 k-points, spin-polarised) on 4 vCPUs (AMD EPYC).", "r²SCAN+rVV10 single point, 2 runs (9 atoms): 11 s (162 k-points, spin-polarised, light settings) and 14 s (384 k-points) on 16 vCPUs (AMD EPYC).", "r²SCAN+rVV10 relaxation (9 atoms, 162 k-points, 5 steps): 16 s on 16 vCPUs (AMD EPYC).", "r²SCAN+rVV10 single point with band energies (9 atoms, 200 k-points, bands at 252 k-points): 15 s on 16 vCPUs (AMD EPYC).", "r²SCAN+rVV10 single point with density of states (9 atoms, 72 k-points, 576-point k-mesh for the density of states): 11 s on 16 vCPUs (AMD EPYC).", "r²SCAN+rVV10+SOC single point with density of states (9 atoms, 72 k-points, 576-point k-mesh for the density of states): 36 s on 16 vCPUs (AMD EPYC).", "Together these used 30 vCPU-minutes."]}}